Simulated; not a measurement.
{"formula": "Sc4AuGaC2", "space_group": "P-6m2", "property": "Mössbauer parameters", "of": {"nucleus": "197Au"}, "method": {"name": "r²SCAN", "program": "dft", "known_error": "Those of linear gold(I) were 11 to 38% too small, and those of square-planar gold(III) up to 1.9 mm/s off, most of all where the measured one is near zero. These runs use the DFT code's usual PAW data, as the ground state did."}, "notes": ["The hyperfine field rests on the calculated magnetic order, leaves out its orbital and dipolar parts, which can be as large, and isn't given as a value. It has hardly been tested at this nucleus, and may be several times off.", "Spin–orbit coupling is left out, which can move the gradients at and beside Au. In our tests it moved some heavy elements' by next to nothing, and Bi's in Bi₂Se₃ by over half.", "The gradients are those of the magnetic state, whose order, uneven filling of the orbitals or slight distortion can give a site a gradient or an asymmetry that the structure's symmetry forbids.", "The line was fitted to shifts from −1.47 to +2.45 mm/s, so one outside that range may be further off."], "caution": "The crystal's structure or ground state is in some doubt; see the notes after the results.", "values": {"sites": {"Au": {"isomer_shift_mm_per_s": null, "quadrupole_splitting_mm_per_s": 2.29, "Vzz_1e21_V_per_m2": 21.6, "asymmetry": 0, "Vzz_axis": "along c", "contact_hyperfine_field_T": null}}}, "structure": {"cell": {"a": 3.364, "c": 13.802}, "sites": [["Sc", "2g", 0, 0, 0.3348], ["Sc", "2h", "1/3", "2/3", 0.158], ["Au", "1a", 0, 0, 0], ["Ga", "1d", "1/3", "2/3", 0.5], ["C", "2i", "2/3", "1/3", 0.241]], "relaxed_in": "r²SCAN", "starting_structure": "a calculated one from the Open Quantum Materials Database"}, "ground_state": {"method": "r²SCAN", "program": "dft", "energy_above_hull_meV_per_atom": 72, "magnetic_order": "ferromagnetic", "kind_of_order_is_decided_in_this_method": false}, "notes_on_the_results": {"notes": ["The parameters are for atoms at rest. Velocities are for the γ ray of 77.3 keV. The splitting has the sign of eQVzz, for the ground level's tabulated quadrupole moment Q of +547 mb (Stone, IAEA, INDC(NDS)-0833, 2021).", "At Au the isomer shift comes out as +7.56 mm/s.", "At Au the calculation gives a contact hyperfine field of −9.8 T, counted as positive along the crystal's net spin moment.", "By Löwdin's projections in the DFT code, Au's d orbitals hold 9.71 electrons, and dxy + dx²−y² − (dxz + dyz)/2 − dz² is +0.04, with z along the axis of Vzz. These counts move charge from anions to cations, so they compare only between sites with like neighbours, and to about 0.03 electron. A positive imbalance makes Vzz more positive, but uneven p orbitals, which aren't counted, often outweigh it.", "The isomer shift is against a source in Pt, from the density at the nucleus by a straight line that is fitted to the measured shifts of 12 sites. It misses those by nearly a fifth of their range, so the shift isn't given as a value.", "The remaining notes are on the crystal's structure and ground state.", "The magnetic order is undecided, since no order with opposed spins was tried. DFT often gives a metal weak moments that the real one lacks, so this one's may not be real."]}, "run_times": {"this_property": ["r²SCAN single point with electric field gradients (8 atoms, 3,456 k-points, spin-polarised): 6.1 min on 4 vCPUs (Intel Xeon).", "r²SCAN single point with electric field gradients on a coarser k-mesh as a check (8 atoms, 1,805 k-points, spin-polarised): 3.4 min on 4 vCPUs (Intel Xeon).", "r²SCAN single point (8 atoms, 900 k-points, spin-polarised): 1.8 min on 4 vCPUs (AMD EPYC).", "Together these used 45 vCPU-minutes."]}}